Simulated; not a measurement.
{"title": "Ge₂H₅* → GeH₂* + GeH₃*, at the two atoms of one dimer (Ge–Ge₂H₅ and Ge–H) on Si(001)-2×1, with its top layer of Ge", "sort": "decomposition of an adsorbed fragment", "process": "epitaxy on Si from the vapour, or its doping, pretreatment or contamination", "equation": "Ge₂H₅* → GeH₂* + GeH₃*", "surface": "Si(001)-2×1, with its top layer of Ge: rows of dimers, eight to a cell. It is clean but for the reacting site. The site is the two atoms of one dimer (Ge and Ge), of which the first bears Ge₂H₅ and the second H. In the equation, * marks a group on the surface.", "series": [{"series": "decomposition of an adsorbed fragment, as the reaction changes (crystal: Si; face: (001)-2×1; cover of the other sites: none; site: the two atoms of one dimer; other atom's group: H; top layers: with its top layer of Ge)", "what_changes": "the reaction", "here": "Ge₂H₅* → GeH₂* + GeH₃*, at the two atoms of one dimer (Ge–Ge₂H₅ and Ge–H)"}, {"series": "decomposition of an adsorbed fragment, as the top layers change (reaction: Ge₂H₅* → GeH₂* + GeH₃*; crystal: Si; face: (001)-2×1; cover of the other sites: none; site: the two atoms of one dimer; other atom's group: H)", "what_changes": "the top layers", "here": "with its top layer of Ge, at the two atoms of one dimer (Ge–Ge₂H₅ and Ge–H)"}], "method": {"slab": "The slab has 7 atomic layers, and was built at the bulk's r²SCAN+rVV10 lattice constants. Its lowest two layers are held, as is the underside's ending of H. The top's reconstruction and cover were chosen, and weren't tested against others. For this record DFT relaxed all but the 64 held atoms of the slab's 152 (Ge₁₈Si₉₆H₃₈), in a periodic cell of 15.37 by 15.37 Å at 90° (2.36 nm²) that is 25 Å high.", "dft": "Plane-wave PAW DFT in our DFT code, with a cutoff of 510 eV (around which the plane waves fade out), the single k-point (0.25, 0.25), Gaussian smearing of 0.02 eV and a dipole correction. Structures were converged on r²SCAN+rVV10's own forces, to 0.03 eV/Å unless a doubt says otherwise, by our optimiser, in which a learned potential only chooses the next point. Each energy is then a single point with a search for lower electronic states, magnetic ones included. The values in HSE06-D3(BJ), rev-vdW-DF2 and RPBE are such single points on r²SCAN+rVV10's structures, and not those methods' own minima or saddles. RPBE has no dispersion term, so can put a state that dispersion binds, as it does a large adsorbed molecule, far too high.", "search": "Paths were searched with the potential PET-MAD (PET-MAD-S 1.6, learned from r²SCAN without spin), with D3(BJ) added. From 13 choices of reacting atoms it relaxed 112 poses with the bonds half made, tried to climb from 16 of them to saddles, and drove the bonds from 26 other starts, and found 7 paths, repeats included. The choices were of these sorts: the group's GeH₃ moves to a surface Ge atom that is two bonds from its site, and its Ge atom bonds to a surface Ge atom that is bonded to its site; the group's GeH₃ moves to a surface Ge atom that is two bonds from its site, and its Ge atom bonds to a surface Ge atom that is two bonds from its site; the group's GeH₃ moves to a surface Ge atom that is two bonds from its site, and its Ge atom bonds to a surface Ge atom that is three or more bonds from its site; the group's GeH₃ moves to a surface Ge atom that is three or more bonds from its site, and its Ge atom bonds to a surface Ge atom that is bonded to its site; the group's GeH₃ moves to a surface Ge atom that is three or more bonds from its site, and its Ge atom bonds to a surface Ge atom that is two bonds from its site; the group's GeH₃ moves to a surface Ge atom that is three or more bonds from its site, and its Ge atom bonds to a surface Ge atom that is three or more bonds from its site. 2 of the lowest paths were then tried in DFT. The record gives one that runs downhill from the gas if there is one, and otherwise the lowest, preferring those without side reactions. Each saddle has a negative curvature in DFT, and was followed down on both sides. A lower path, or another reaction altogether, may exist.", "zero_point_terms": "They are harmonic, from the vibrations of 18 atoms at and around the reacting bonds, with all the others held. Each is for r²SCAN+rVV10's own states, and needn't suit a method whose value is between others.", "warnings": "The optimiser's points go through the program's interface for dynamics, which can warn of a trajectory's energy whenever the search jumps to an unrelated structure. A real change of electronic state at a given structure shows against its single point, and is then listed as a doubt."}, "known_errors": ["This sort of step missed our check against measurements. Against a barrier that we estimated from the measured lifetime of SiH₃ on Si(001) and an assumed prefactor, with zero-point terms added and the lowest of our mechanisms, r²SCAN+rVV10 was 0.34 eV too low (36% of its size). On the same structures the error was 0.34 eV (37%) in HSE06-D3(BJ), 0.53 eV (56%) in rev-vdW-DF2, 0.40 eV (43%) in RPBE.", "In 94 random steps of this kind, a second search with two to four times the tries found a path more than 0.1 eV lower, or one with no barrier, in 6, where barriers averaged 1.0 eV. Six slower ones hadn't ended, and neither search can find a mechanism that wasn't among its routes.", "On our structures, mostly of non-metals, VASP's single points repeated 133 of r²SCAN+rVV10's barriers to 0.008 eV on average (1% of their mean size), and 159 reaction energies to 0.012 eV (1%). A finer k-mesh moved such values by under 0.01 eV on average (under 1%), and by 0.17 eV at most.", "Energies are electronic ones, extrapolated to no smearing, with no zero-point, thermal or entropy terms and no spin–orbit coupling. They hold for this slab and coverage, and the slab's size wasn't varied for this case."], "doubts": ["Some of these results are doubtful; see the notes after them."], "reacting_bonds": {"site_and_mechanism": "the group's GeH₃ moves to a surface Ge atom that is three or more bonds from its site, and its Ge atom bonds to a surface Ge atom that is bonded to its site", "bonds_to_form": ["Ge147–Ge10", "Ge146–Ge12"], "bonds_to_break": ["Ge146–Ge147"], "bonds_free_to_break_or_stay": ["Ge11–Ge12"]}, "outcome": "Two saddles were found on the path.", "values": [{"quantity": "barrier"}, {"quantity": "reverse barrier, with further reactions"}, {"quantity": "reaction energy, with further reactions", "definition": "The energy of the path's end less that of the surface before the step. It's negative where the step releases energy. The product is the minimum in which this path ends, and may not be the lowest. It isn't that of the equation as written, since other bonds have changed too (in the path's end, Ge10–H148 formed, and Ge9–Ge10 and Ge147–H148 parted).", "eV": {"r²SCAN+rVV10": -0.6, "HSE06-D3(BJ)": -0.66, "rev-vdW-DF2": -0.57, "RPBE": -0.39}, "agreement": "The slab's 3 methods with dispersion agree on the sign, and span 0.09 eV, or 15% of r²SCAN+rVV10's value. RPBE, without dispersion, has the same sign as r²SCAN+rVV10.", "zero_point_term_to_add_eV": {"r²SCAN+rVV10": -0.04}}, {"quantity": "reaction energy to the lowest product found", "definition": "The same equation's energy, to the lowest product of a separate search over sites and conformers, which was built by rule and relaxed by DFT. No path to that product was calculated. This case's series take this value. Its route or site, before it relaxed: the group's Ge atom bridges to a Ge atom of the next dimer along the row, and what it loses takes that dimer's other atom. In it Ge15 is bonded to Si27, Si31, Ge16 and Ge146; Ge16 is bonded to Si28, Si32, Ge147 and Ge15; Ge146 is bonded to H152, H151, Ge11 and Ge15; Ge147 is bonded to H148, H150, H149 and Ge16.", "eV": {"r²SCAN+rVV10": -0.4, "HSE06-D3(BJ)": -0.39, "rev-vdW-DF2": -0.3, "RPBE": -0.35}, "agreement": "The slab's 3 methods with dispersion agree on the sign, and span 0.10 eV, or 25% of r²SCAN+rVV10's value. RPBE, without dispersion, has the same sign as r²SCAN+rVV10."}], "notes": ["The search met a form of the surface 0.06 eV below the one that it began from, and energies count from the lower. A state that doesn't share that form may be too high by about as much.", "Where two minima follow each other on the path, the saddle between them wasn't located. They can differ in conformation or in bonding.", "HSE06-D3(BJ)'s values are less sure, since the program warned of intermediate 1 (dispersion reference change)."], "states": {"about": "All of these are r²SCAN+rVV10's, unless a key names another method. An atom's number is its place in the cell, and a bonded neighbour is any atom within about 1.3 times the sum of the covalent radii, which at a saddle can be a mere contact. Energies count from the surface before the step, with any arriving gas far away. An imaginary wavenumber is from DFT's curvature along a direction that the optimiser's model gave, so its size is a lower limit. Stiff vibrations are the harmonic ones above 1300 cm⁻¹, of the atoms around the reacting bonds alone. Bader's charges are left out where their basins were doubtful, and on a slab with covalent bonds between like atoms, where their signs can mislead. Löwdin's are on another scale, and are too positive by the electrons that their orbitals miss, as their mean shows. A slab's gap and edges are those of the whole thin slab at its k-points, surface states and underside included, so they aren't the material's own. Those points omit Γ, so they can overstate even the slab's gap, and serve only to compare states. The dipole is the whole cell's, and is positive where its positive end is on top.", "in_order": [{"state": "the surface before the step", "is": "a minimum", "energy_eV": 0.0, "lengths_Å": {"Ge147–Ge10": 3.35, "Ge146–Ge12": 4.03, "Ge146–Ge147": 2.42, "Ge11–Ge12": 2.5}, "stiff_vibrations_per_cm": [1748, 2065, 2096, 2117, 2120, 2140], "bonded_neighbours_Å": {"Ge10": "H149 1.92, Si26 2.38, Si22 2.38, Ge9 2.57", "Ge11": "Si23 2.39, Si27 2.39, Ge146 2.42, Ge12 2.50", "Ge12": "H145 1.54, Si28 2.39, Si24 2.39, Ge11 2.50", "Ge146": "H152 1.53, H151 1.53, Ge147 2.42, Ge11 2.42", "Ge147": "H150 1.52, H148 1.53, H149 1.60, Ge146 2.42"}, "loewdin_charges_e": {"Ge10": 0.16, "Ge11": -0.03, "Ge12": 0.07, "Ge146": 0.18, "Ge147": 0.35, "mean of all atoms": 0.04}, "gap_eV": {"r²SCAN+rVV10": 0.98, "HSE06-D3(BJ)": 1.39}, "band_edges_from_the_vacuum_eV": {"r²SCAN+rVV10": {"highest_filled": -5.16, "lowest_empty": -4.17}, "HSE06-D3(BJ)": {"highest_filled": -5.31, "lowest_empty": -3.93}}, "dipole_e_Å": 0.19}, {"state": "the path's start", "is": "a minimum", "energy_eV": 0.08, "lengths_Å": {"Ge147–Ge10": 3.49, "Ge146–Ge12": 4.12, "Ge146–Ge147": 2.43, "Ge11–Ge12": 2.51}, "other_bonds_since_the_reactants": "Ge10–H148 formed, and Ge10–H149 parted"}, {"state": "saddle 1", "is": "a saddle", "energy_eV": 2.37, "lengths_Å": {"Ge147–Ge10": 2.87, "Ge146–Ge12": 2.85, "Ge146–Ge147": 4.69, "Ge11–Ge12": 2.78}, "angles_deg": {"Ge146–Ge147–Ge10": 109, "Ge147–Ge146–Ge12": 141, "Ge11–Ge12–Ge146": 48}, "imaginary_wavenumber_per_cm": 71, "stiff_vibrations_per_cm": [1666, 1937, 1952, 1958, 2126, 2165], "bonded_neighbours_Å": {"Ge10": "H148 1.84, Si26 2.39, Si22 2.39, Ge9 2.61, Ge147 2.87", "Ge11": "Ge146 2.29, Ge12 2.78, Si27 2.37, Si23 2.37", "Ge12": "H145 1.56, Si28 2.39, Si24 2.39, Ge11 2.78, Ge146 2.85", "Ge146": "H151 1.52, H152 1.52, Ge11 2.29, Ge12 2.85", "Ge147": "H149 1.57, H150 1.57, H148 1.63, Ge10 2.87"}, "loewdin_charges_e": {"Ge10": 0.13, "Ge11": 0.07, "Ge12": 0.04, "Ge146": 0.39, "Ge147": -0.02, "mean of all atoms": 0.04}, "gap_eV": {"r²SCAN+rVV10": 0.68, "HSE06-D3(BJ)": 1.03}, "dipole_e_Å": 0.04, "other_bonds_since_the_reactants": "Ge10–H148 formed, and Ge10–H149 parted"}, {"state": "intermediate 1", "is": "a minimum", "energy_eV": -0.1, "lengths_Å": {"Ge147–Ge10": 3.49, "Ge146–Ge12": 2.42, "Ge146–Ge147": 3.83, "Ge11–Ge12": 3.86}, "stiff_vibrations_per_cm": [1715, 2013, 2085, 2102, 2111, 2133], "bonded_neighbours_Å": {"Ge10": "Si26 2.38, Si22 2.38, Ge9 2.58", "Ge11": "Si23 2.39, Si27 2.39, Ge146 2.43, Ge147 2.44", "Ge12": "H145 1.54, Si24 2.38, Si28 2.38, Ge146 2.42", "Ge146": "H151 1.53, H152 1.53, Ge12 2.42, Ge11 2.43", "Ge147": "H150 1.53, H149 1.53, H148 1.59, Ge11 2.44"}, "loewdin_charges_e": {"Ge10": 0.17, "Ge11": -0.04, "Ge12": 0.04, "Ge146": 0.18, "Ge147": 0.35, "mean of all atoms": 0.04}, "gap_eV": {"r²SCAN+rVV10": 0.88, "HSE06-D3(BJ)": 1.29}, "dipole_e_Å": 0.08, "other_bonds_since_the_reactants": "Ge11–Ge147 formed, and Ge10–H149 parted"}, {"state": "saddle 2", "is": "a saddle", "energy_eV": 0.18, "lengths_Å": {"Ge147–Ge10": 2.67, "Ge146–Ge12": 2.44, "Ge146–Ge147": 4.04, "Ge11–Ge12": 3.84}, "angles_deg": {"Ge146–Ge147–Ge10": 151, "Ge147–Ge146–Ge12": 138, "Ge11–Ge12–Ge146": 38}, "imaginary_wavenumber_per_cm": 209, "stiff_vibrations_per_cm": [1819, 1980, 2075, 2089, 2102, 2107], "bonded_neighbours_Å": {"Ge10": "H148 1.59, Si22 2.39, Si26 2.39, Ge147 2.67, Ge9 2.79", "Ge11": "Si23 2.38, Si27 2.38, Ge146 2.43, Ge147 2.46", "Ge12": "H145 1.55, Si24 2.39, Si28 2.39, Ge146 2.44", "Ge146": "H152 1.53, H151 1.53, Ge11 2.43, Ge12 2.44", "Ge147": "H150 1.53, H149 1.53, Ge11 2.46, Ge10 2.67"}, "loewdin_charges_e": {"Ge10": -0.02, "Ge11": -0.02, "Ge12": 0.04, "Ge146": 0.2, "Ge147": 0.3, "mean of all atoms": 0.04}, "gap_eV": {"r²SCAN+rVV10": 0.89, "HSE06-D3(BJ)": 1.29}, "dipole_e_Å": 0.07, "other_bonds_since_the_reactants": "Ge10–H148 and Ge11–Ge147 formed, and Ge10–H149 and Ge147–H148 parted"}, {"state": "intermediate 2", "is": "a minimum", "energy_eV": -0.68, "lengths_Å": {"Ge147–Ge10": 2.44, "Ge146–Ge12": 2.43, "Ge146–Ge147": 4.09, "Ge11–Ge12": 3.89}, "stiff_vibrations_per_cm": [1917, 2086, 2089, 2104, 2108], "bonded_neighbours_Å": {"Ge10": "H148 1.69, Si22 2.37, Si26 2.37, Ge147 2.44", "Ge11": "Si23 2.39, Si27 2.39, Ge146 2.43, Ge147 2.47", "Ge12": "H145 1.56, Si24 2.38, Si28 2.38, Ge146 2.43", "Ge146": "H151 1.53, H152 1.53, Ge12 2.43, Ge11 2.43", "Ge147": "H150 1.53, H149 1.53, Ge10 2.44, Ge11 2.47"}, "loewdin_charges_e": {"Ge10": 0.1, "Ge11": -0.02, "Ge12": 0.04, "Ge146": 0.19, "Ge147": 0.19, "mean of all atoms": 0.04}, "gap_eV": {"r²SCAN+rVV10": 0.91, "HSE06-D3(BJ)": 1.31}, "dipole_e_Å": 0.02, "other_bonds_since_the_reactants": "Ge9–H148, Ge10–H148 and Ge11–Ge147 formed, and Ge9–Ge10, Ge10–H149 and Ge147–H148 parted"}, {"state": "the path's end", "is": "a minimum", "energy_eV": -0.6, "lengths_Å": {"Ge147–Ge10": 2.44, "Ge146–Ge12": 2.44, "Ge146–Ge147": 4.1, "Ge11–Ge12": 3.86}, "stiff_vibrations_per_cm": [1844, 2081, 2090, 2099, 2109], "bonded_neighbours_Å": {"Ge10": "H148 1.57, Si22 2.38, Si26 2.38, Ge147 2.44", "Ge11": "Si23 2.39, Si27 2.39, Ge147 2.45, Ge146 2.46", "Ge12": "H145 1.67, Si24 2.38, Si28 2.38, Ge146 2.44", "Ge146": "H151 1.53, H152 1.53, Ge12 2.44, Ge11 2.46", "Ge147": "H149 1.53, H150 1.53, Ge10 2.44, Ge11 2.45"}, "loewdin_charges_e": {"Ge10": 0.04, "Ge11": -0.02, "Ge12": 0.09, "Ge146": 0.19, "Ge147": 0.19, "mean of all atoms": 0.04}, "gap_eV": {"r²SCAN+rVV10": 0.89, "HSE06-D3(BJ)": 1.28}, "dipole_e_Å": 0.02, "other_bonds_since_the_reactants": "Ge10–H148 and Ge11–Ge147 formed, and Ge9–Ge10, Ge10–H149 and Ge147–H148 parted"}]}, "structures": {"about": "Positions in Å of the reacting groups and the atoms that hold them, with the vacuum along +z. The slab is periodic in its plane, so two bonded atoms may be printed a cell apart. The minima and saddles are r²SCAN+rVV10's.", "the path's start": "Ge9 0.56 7.69 15.45; Ge10 3.01 7.69 14.69; Ge11 8.41 7.69 15.02; Ge12 10.91 7.69 15.00; Si22 3.76 5.63 13.76; Si23 7.77 5.79 13.72; Si24 11.43 5.68 13.80; Si26 3.76 9.74 13.76; Si27 7.77 9.59 13.72; Si28 11.43 9.69 13.80; H145 11.39 7.69 16.46; Ge146 7.46 7.69 17.25; Ge147 5.04 7.70 17.54; H148 4.30 7.68 16.14; H149 4.52 6.47 18.25; H150 4.53 8.96 18.21; H151 7.94 6.45 18.00; H152 7.95 8.93 18.00", "saddle 1": "Ge9 0.61 7.69 15.48; Ge10 3.17 7.69 14.98; Ge11 8.26 7.69 14.84; Ge12 11.04 7.69 14.92; Si22 3.73 5.68 13.80; Si23 7.76 5.69 13.67; Si24 11.44 5.63 13.77; Si26 3.73 9.69 13.80; Si27 7.76 9.69 13.67; Si28 11.44 9.75 13.77; H145 11.68 7.69 16.34; Ge146 9.08 7.69 16.98; Ge147 4.43 7.69 17.56; H148 4.73 7.68 15.95; H149 3.41 6.50 17.54; H150 3.41 8.88 17.53; H151 9.45 6.41 17.72; H152 9.44 8.97 17.71", "saddle 2": "Ge9 0.59 7.69 15.42; Ge10 3.33 7.69 14.89; Ge11 7.69 7.69 15.10; Ge12 11.52 7.69 15.10; Si22 3.76 5.61 13.78; Si23 7.73 5.77 13.70; Si24 11.49 5.68 13.80; Si26 3.76 9.77 13.78; Si27 7.73 9.60 13.70; Si28 11.49 9.69 13.80; H145 12.79 7.69 15.99; Ge146 9.60 7.69 16.60; Ge147 5.57 7.68 16.34; H148 3.48 7.69 16.47; H149 5.47 6.43 17.23; H150 5.48 8.93 17.24; H151 9.54 6.45 17.50; H152 9.54 8.93 17.49", "the path's end": "Ge9 -0.16 7.69 15.47; Ge10 3.80 7.69 15.07; Ge11 7.82 7.69 15.21; Ge12 11.67 7.69 14.96; Si22 3.77 5.68 13.79; Si23 7.75 5.80 13.74; Si24 11.51 5.64 13.75; Si26 3.77 9.70 13.79; Si27 7.75 9.57 13.74; Si28 11.51 9.73 13.75; H145 13.22 7.69 15.58; Ge146 9.86 7.69 16.59; Ge147 5.76 7.69 16.53; H148 2.51 7.69 15.95; H149 5.79 6.45 17.43; H150 5.79 8.93 17.43; H151 9.83 6.45 17.48; H152 9.83 8.93 17.48"}, "notes_on_the_results": {"doubts": ["By the path's start, Ge10–H149 parted too. The equation doesn't show that, and the energies include it.", "By saddle 2, Ge10–H148 formed too. The equation doesn't show that, and the energies include it.", "By intermediate 2, Ge9–Ge10 and Ge147–H148 parted too. The equation doesn't show that, and the energies include it.", "Another proposed path, which might be lower, came to nothing in DFT. The path has a hump, at which no saddle was found. "]}, "run_times": ["relaxations with the learned potential PET-MAD and D3(BJ) (152 atoms): 142 s on 8 vCPUs (AMD EPYC).", "r²SCAN+rVV10 relaxation in our DFT code, with the learned potential PET-MAD choosing the steps, 12 runs (152 atoms): 75 to 612 s each on 16 vCPUs (AMD EPYC, Intel Xeon).", "r²SCAN+rVV10 single point in our DFT code, with a search for lower electronic states, 18 runs (152 atoms): 105 to 303 s each on 16 vCPUs (AMD EPYC, Intel Xeon, Intel Xeon 6975P-C).", "search for the step's paths with the learned potential PET-MAD and D3(BJ) (152 atoms): 8,754 s on 16 vCPUs (AMD EPYC).", "r²SCAN+rVV10 search for saddles and their ends in our DFT code, with the learned potential PET-MAD choosing the steps (152 atoms): 11,218 s on 16 vCPUs (AMD EPYC).", "rev-vdW-DF2 single point in our DFT code, with a search for lower electronic states, 2 runs (152 atoms): 72 to 117 s each on 16 vCPUs (AMD EPYC, Intel Xeon).", "RPBE single point in our DFT code, with a search for lower electronic states, 2 runs (152 atoms): 69 to 92 s each on 16 vCPUs (AMD EPYC, Intel Xeon).", "HSE06-D3(BJ) single point in our DFT code, with a search for lower electronic states (152 atoms): 25 s on one H100.", "rev-vdW-DF2 single points on 5 structures in our DFT code, with a search for lower electronic states (152 atoms): 817 s on 16 vCPUs (Intel Xeon).", "RPBE single points on 5 structures in our DFT code, with a search for lower electronic states (152 atoms): 593 s on 16 vCPUs (Intel Xeon).", "HSE06-D3(BJ) single points on 5 structures in our DFT code, with a search for lower electronic states (152 atoms): 5,410 s on 16 vCPUs (Intel Xeon 6975P-C).", "r²SCAN+rVV10 force constants by finite differences in our DFT code, 6 runs (152 atoms): 1,265 to 4,120 s each on 16 vCPUs (AMD EPYC, Intel Xeon, Intel Xeon 6975P-C).", "search for the lowest product with the learned potential PET-MAD and D3(BJ) (152 atoms): 827 s on 16 vCPUs (AMD EPYC).", "HSE06-D3(BJ) single point in our DFT code, with a search for lower electronic states (152 atoms): 774 s on 16 vCPUs (AMD EPYC)."]}